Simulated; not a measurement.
{"material": "RhPb₂ on 4H-SiC(000-1)", "family": "contacts to silicon carbide", "design": {"semiconductor": "4H-SiC", "face": "(000-1)", "contact": "RhPb2"}, "name": "RhPb₂ on 4H-SiC(000-1)", "semiconductor": "4H-SiC", "semiconductor_face": "(000-1)", "contact": "RhPb2", "contact_structure": "relaxed from COD 1524519", "contact_space_group": "I4/mcm", "spin": "none, so any magnetic order is left out", "terminating_element": null, "segregated_element": null, "method": "Periodic cells of alternating semiconductor and contact, each with two interfaces and its own orientation of the contact, which takes the strain. The learned potential PET-MAD chose each cell's endings and arrangement. Our DFT code then relaxed all but the semiconductor's middle in r²SCAN (PAW, 480 eV). A barrier joins r²SCAN's Fermi level to the bulk's HSE06 band edges through the electrostatic potential in that middle, with spin–orbit coupling in the valence edge. It is the named face's, and the interface energy is the mean of that face's and the opposite one's. The interface energy is against the bulk semiconductor and the strained contact, whose strain energy is the learned potential's, at the chemical potentials given, which are in the middle of any range that is left free, and against the pure element for any added atoms. That with no reservoir has each cell at the potentials that favour it least, of those that the two crystals allow. A relaxation has settled once its forces are under 0.12 eV/Å and the next step promises under 0.03 eV, or once they are under 0.35 eV/Å and two steps have gained under 0.03 eV.", "check_against_measurements": {"summary": "This method failed its comparison with measurements on such contacts. Against 8 published barriers of cleanly laid or reacted contacts on bare 6H-SiC, it was 0.39 eV off (root mean square), and 0.18 eV too high on average. Seven more, on oxygen-covered 3C-SiC, were 0.71 eV too low. Over all 15, the difference between two contacts was 0.51 eV off, which is worse than the 0.41 eV of predicting none, and had the right sign in only 12 of 23 pairs that differ by 0.2 eV or more. Most compounds, and interface energies, are unchecked. The calculated gaps are 0.11 to 0.14 eV under the measured ones in Hara's thesis (Kyoto University). So these values are this method's, and aren't known to be a real contact's.", "properties": {}}, "notes": ["on this polar face the barrier is rough, as the potential's slope in the semiconductor's middle is followed in a straight line to the face", "every interface is clean and at 0 K; the search lets the outer 3 to 4 Å of each crystal mix, which for a reactive metal can take up most or all of the contact, as that may be only 11 Å thick", "the search is short and can miss the lowest arrangement, and the barriers have no image lowering or band bending", "the k-mesh is shifted to leave out the zone's centre, so states at a band's very edge aren't sampled; a negative barrier means that the Fermi level lies in the band, and its size is rough", "VASP supplied the band edges' small steps from the k-mesh to the true extrema, and the spin–orbit shift", "the search could add or remove outer atoms, so the element that meets the contact needn't be the one that usually ends this face"], "caution": "Some of these results are doubtful; see the notes after them.", "electron_barrier_eV": 1.56, "hole_barrier_eV": 1.57, "hse06_band_gap_eV": 3.14, "interface_energy_J_per_m2": 1.08, "interface_energy_with_no_reservoir_J_per_m2": 1.55, "values_are": "means over the cells", "cells_without_a_result": 0, "barrier_standard_error_eV": 0.14, "barrier_standard_error_is": "from these cells' scatter", "chemical_potentials_against_the_elements_eV": {"Si": -0.36, "C": -0.36, "Rh": -0.17, "Pb": -0.08}, "cells": [{"contact_face": "(211)", "contact_strains_percent": [6.3, -7.0], "area_angstrom2": 49.2, "formula": "C54Pb16Rh12Si60", "electron_barrier_eV": 1.42, "hole_barrier_eV": 1.71, "interface_energy_J_per_m2": 0.81, "rough_electron_barrier_at_the_opposite_face_eV": 1.29, "k_mesh": [6, 4, 1], "largest_force_eV_per_angstrom": 0.048, "relaxation_settled": true, "thickest_mixed_layer_angstrom": 0.0, "contact_atoms": 28, "contact_atoms_over_3.6_angstrom_from_the_semiconductors": 16, "structure_from_the_learned_potential": {"lattice_angstrom": [[4.614, 2.664, 0.0], [-4.614, 7.991, 0.0], [-0.044, -4.55, 37.629]], "species": ["Pb", "Rh", "Pb", "Pb", "Pb", "Pb", "Rh", "Rh", "Rh", "Si", "Si", "Si", "Si", "Si", "Si", "C", "C", "C", "C", "C", "C", "Si", "Si", "Si", "Si", "Si", "Si", "C", "C", "C", "C", "C", "C", "Si", "Si", "Si", "Si", "Si", "Si", "C", "C", "C", "C", "C", "C", "Si", "Si", "Si", "Si", "Si", "Si", "C", "C", "C", "C", "C", "C", "Si", "Si", "Si", "Si", "Si", "Si", "C", "C", "C", "C", "C", "C", "Si", "Si", "Si", "Si", "Si", "Si", "C", "C", "C", "C", "C", "C", "Si", "Si", "Si", "Si", "Si", "Si", "C", "C", "C", "C", "C", "C", "Si", "Si", "Si", "Si", "Si", "Si", "C", "C", "C", "C", "C", "C", "Si", "Si", "Si", "Si", "Si", "Si", "C", "C", "C", "C", "C", "C", "Si", "Si", "Si", "Si", "Si", "Si", "Rh", "Rh", "Rh", "Rh", "Pb", "Pb", "Pb", "Pb", "Rh", "Rh", "Pb", "Pb", "Pb", "Pb", "Rh", "Rh", "Pb", "Pb", "Pb"], "cartesian_positions_angstrom": [[-1.021, 9.895, -16.082], [-1.492, 4.541, -15.968], [2.447, 4.93, -14.257], [-1.087, 5.279, -13.288], [-0.501, 8.475, -13.228], [1.02, 1.752, -13.182], [-2.908, 7.185, -12.325], [1.466, 6.194, -12.024], [3.093, 3.563, -12.008], [-3.086, 5.41, -10.453], [-4.544, 7.948, -10.448], [-1.535, 2.674, -10.393], [-1.624, 7.947, -10.4], [1.563, 2.674, -10.349], [0.013, 5.351, -10.345], [0.005, 3.561, -9.817], [-0.051, 8.852, -9.796], [1.551, 6.252, -9.751], [3.105, 3.553, -9.746], [-1.528, 6.199, -9.735], [1.527, 0.912, -9.729], [-0.016, 8.874, -7.89], [0.002, 3.557, -7.882], [1.541, 6.232, -7.87], [3.09, 3.551, -7.868], [-1.538, 6.213, -7.855], [-3.079, 8.886, -7.852], [1.541, 4.446, -7.272], [-3.087, 7.1, -7.262], [0.0, 7.106, -7.25], [-1.532, 4.438, -7.25], [-0.002, 1.788, -7.25], [-1.537, 9.771, -7.247], [-1.536, 9.768, -5.351], [0.0, 1.781, -5.351], [0.0, 7.107, -5.352], [-3.079, 7.102, -5.357], [1.539, 4.442, -5.36], [-1.535, 4.439, -5.351], [0.0, 8.88, -4.721], [1.537, 0.889, -4.725], [1.538, 6.216, -4.725], [-1.538, 6.216, -4.725], [3.075, 3.555, -4.725], [0.003, 3.555, -4.722], [0.0, 8.879, -2.832], [1.538, 0.888, -2.832], [1.538, 6.215, -2.832], [-1.538, 6.215, -2.832], [3.076, 3.552, -2.832], [0.0, 3.552, -2.832], [-3.076, 5.327, -2.209], [-1.538, 7.991, -2.209], [-1.538, 2.664, -2.209], [0.0, 5.327, -2.209], [0.0, 0.0, -2.209], [1.538, 2.664, -2.209], [-3.076, 5.327, -0.315], [-1.538, 7.991, -0.315], [-1.538, 2.664, -0.315], [0.0, 5.327, -0.315], [0.0, 0.0, -0.315], [1.538, 2.664, -0.315], [0.0, 8.879, 0.315], [1.538, 0.888, 0.315], [1.538, 6.215, 0.315], [-1.538, 6.215, 0.315], [3.076, 3.552, 0.315], [0.0, 3.552, 0.315], [0.0, 8.879, 2.203], [1.538, 0.888, 2.203], [1.538, 6.215, 2.203], [-1.538, 6.215, 2.203], [3.076, 3.552, 2.203], [0.0, 3.552, 2.203], [-1.538, 9.767, 2.826], [0.0, 1.776, 2.826], [0.0, 7.103, 2.826], [-3.076, 7.103, 2.826], [1.538, 4.44, 2.826], [-1.538, 4.44, 2.826], [-1.536, 9.764, 4.721], [0.003, 1.776, 4.717], [-0.002, 7.104, 4.724], [-3.076, 7.1, 4.725], [1.54, 4.441, 4.717], [-1.539, 4.442, 4.721], [-0.0, 8.877, 5.366], [1.539, 0.883, 5.354], [1.535, 6.218, 5.353], [-1.538, 6.216, 5.366], [3.08, 3.549, 5.344], [0.001, 3.555, 5.344], [-0.001, 3.553, 7.223], [3.078, 3.545, 7.225], [1.534, 6.216, 7.239], [-3.075, 8.871, 7.24], [0.0, 8.876, 7.259], [-1.539, 6.214, 7.26], [3.075, 5.324, 7.827], [1.535, 2.658, 7.833], [-4.613, 7.989, 7.878], [0.0, 5.324, 7.879], [-3.075, 5.323, 7.897], [-1.539, 7.99, 7.899], [3.076, 5.314, 9.702], [1.527, 2.662, 9.712], [-0.003, 0.01, 9.778], [0.014, 5.31, 9.779], [-3.067, 5.316, 9.8], [-1.542, 8.002, 9.804], [3.05, 3.549, 10.335], [-0.012, 3.522, 10.351], [1.565, 6.191, 10.392], [1.528, 0.915, 10.41], [-1.52, 6.214, 10.426], [0.011, 8.887, 10.427], [2.817, 3.746, 12.198], [-0.023, 3.194, 12.222], [1.754, 5.942, 12.267], [1.408, 1.178, 12.297], [-1.442, 6.243, 12.299], [0.069, 8.947, 12.306], [0.243, 7.059, 13.641], [3.149, 1.983, 13.638], [-2.964, 7.292, 13.645], [-1.355, 4.425, 13.667], [0.828, 4.772, 15.332], [-0.492, 1.345, 15.331], [-1.212, 8.348, 15.826], [-2.563, 5.113, 16.12], [1.809, 2.522, 16.464], [1.774, 5.204, 17.924], [-3.389, 7.898, 18.139], [-0.261, 6.93, 18.544], [-0.288, 3.405, 18.372], [2.925, 2.711, 18.915], [-2.391, 5.294, 18.99], [-2.044, 7.842, 20.635], [1.93, 5.278, 20.829], [0.482, 1.839, 21.183], [0.482, 8.807, 21.304]]}, "structure_relaxed_in_r2scan": {"lattice_angstrom": [[4.614, 2.664, 0.0], [-4.614, 7.991, 0.0], [0.004, -4.72, 37.62]], "species": ["Pb", "Rh", "Pb", "Pb", "Pb", "Pb", "Rh", "Rh", "Rh", "Si", "Si", "Si", "Si", "Si", "Si", "C", "C", "C", "C", "C", "C", "Si", "Si", "Si", "Si", "Si", "Si", "C", "C", "C", "C", "C", "C", "Si", "Si", "Si", "Si", "Si", "Si", "C", "C", "C", "C", "C", "C", "Si", "Si", "Si", "Si", "Si", "Si", "C", "C", "C", "C", "C", "C", "Si", "Si", "Si", "Si", "Si", "Si", "C", "C", "C", "C", "C", "C", "Si", "Si", "Si", "Si", "Si", "Si", "C", "C", "C", "C", "C", "C", "Si", "Si", "Si", "Si", "Si", "Si", "C", "C", "C", "C", "C", "C", "Si", "Si", "Si", "Si", "Si", "Si", "C", "C", "C", "C", "C", "C", "Si", "Si", "Si", "Si", "Si", "Si", "C", "C", "C", "C", "C", "C", "Si", "Si", "Si", "Si", "Si", "Si", "Rh", "Rh", "Rh", "Rh", "Pb", "Pb", "Pb", "Pb", "Rh", "Rh", "Pb", "Pb", "Pb", "Pb", "Rh", "Rh", "Pb", "Pb", "Pb"], "cartesian_positions_angstrom": [[-1.102, 9.91, -16.148], [-1.572, 4.594, -15.924], [2.391, 4.939, -14.239], [-1.064, 5.276, -13.276], [-0.509, 8.548, -13.249], [1.019, 1.765, -13.211], [-2.874, 7.197, -12.369], [1.49, 6.242, -11.98], [3.12, 3.502, -11.993], [-3.083, 5.422, -10.451], [-4.532, 7.929, -10.45], [-1.531, 2.663, -10.382], [-1.619, 7.936, -10.418], [1.558, 2.651, -10.357], [0.007, 5.343, -10.345], [0.01, 3.552, -9.804], [-0.049, 8.846, -9.776], [1.551, 6.243, -9.753], [3.108, 3.54, -9.761], [-1.526, 6.192, -9.722], [1.531, 0.898, -9.722], [-0.015, 8.865, -7.884], [0.004, 3.55, -7.881], [1.542, 6.23, -7.876], [3.094, 3.544, -7.879], [-1.533, 6.206, -7.852], [-3.076, 8.88, -7.853], [1.547, 4.441, -7.274], [-3.083, 7.094, -7.252], [0.003, 7.099, -7.238], [-1.531, 4.431, -7.242], [0.001, 1.78, -7.245], [-1.536, 9.767, -7.242], [-1.536, 9.767, -5.35], [-0.001, 1.777, -5.351], [0.002, 7.102, -5.348], [-3.079, 7.099, -5.354], [1.541, 4.439, -5.362], [-1.536, 4.435, -5.349], [-0.0, 8.878, -4.718], [1.538, 0.886, -4.724], [1.54, 6.212, -4.722], [-1.538, 6.213, -4.722], [3.076, 3.552, -4.723], [0.004, 3.552, -4.724], [0.0, 8.879, -2.832], [1.538, 0.888, -2.832], [1.538, 6.215, -2.832], [-1.538, 6.215, -2.832], [3.076, 3.552, -2.832], [0.0, 3.552, -2.832], [-3.076, 5.327, -2.209], [-1.538, 7.991, -2.209], [-1.538, 2.664, -2.209], [0.0, 5.327, -2.209], [0.0, 0.0, -2.209], [1.538, 2.664, -2.209], [-3.076, 5.327, -0.315], [-1.538, 7.991, -0.315], [-1.538, 2.664, -0.315], [0.0, 5.327, -0.315], [0.0, 0.0, -0.315], [1.538, 2.664, -0.315], [0.0, 8.879, 0.315], [1.538, 0.888, 0.315], [1.538, 6.215, 0.315], [-1.538, 6.215, 0.315], [3.076, 3.552, 0.315], [0.0, 3.552, 0.315], [0.0, 8.879, 2.203], [1.538, 0.888, 2.203], [1.538, 6.215, 2.203], [-1.538, 6.215, 2.203], [3.076, 3.552, 2.203], [0.0, 3.552, 2.203], [-1.538, 9.767, 2.826], [0.0, 1.776, 2.826], [0.0, 7.103, 2.826], [-3.076, 7.103, 2.826], [1.538, 4.44, 2.826], [-1.538, 4.44, 2.826], [-1.534, 9.764, 4.72], [0.004, 1.776, 4.718], [-0.002, 7.103, 4.723], [-3.076, 7.101, 4.724], [1.541, 4.443, 4.717], [-1.538, 4.443, 4.721], [0.001, 8.876, 5.363], [1.542, 0.884, 5.352], [1.536, 6.22, 5.352], [-1.539, 6.217, 5.366], [3.081, 3.55, 5.342], [0.003, 3.557, 5.34], [0.003, 3.559, 7.221], [3.082, 3.548, 7.224], [1.536, 6.222, 7.24], [-3.072, 8.874, 7.239], [0.004, 8.879, 7.258], [-1.536, 6.218, 7.263], [3.079, 5.331, 7.819], [1.538, 2.663, 7.828], [-4.608, 7.991, 7.873], [0.004, 5.328, 7.878], [-3.073, 5.329, 7.896], [-1.535, 7.996, 7.898], [3.08, 5.324, 9.689], [1.531, 2.666, 9.705], [-0.003, 0.011, 9.774], [0.015, 5.315, 9.784], [-3.068, 5.322, 9.806], [-1.538, 8.009, 9.808], [3.053, 3.56, 10.317], [-0.004, 3.525, 10.354], [1.571, 6.196, 10.387], [1.527, 0.922, 10.402], [-1.519, 6.22, 10.421], [0.011, 8.894, 10.442], [2.904, 3.779, 12.182], [-0.066, 3.186, 12.232], [1.773, 5.978, 12.267], [1.425, 1.165, 12.287], [-1.444, 6.263, 12.29], [0.06, 8.962, 12.335], [0.244, 7.05, 13.654], [3.115, 2.023, 13.635], [-2.947, 7.31, 13.661], [-1.361, 4.464, 13.666], [0.842, 4.773, 15.348], [-0.483, 1.315, 15.406], [-1.25, 8.333, 15.811], [-2.586, 5.158, 16.08], [1.827, 2.538, 16.468], [1.73, 5.211, 18.015], [-3.392, 7.973, 18.194], [-0.267, 6.961, 18.559], [-0.332, 3.403, 18.351], [2.877, 2.727, 18.944], [-2.411, 5.35, 18.858], [-2.028, 7.712, 20.664], [1.912, 5.16, 20.91], [0.453, 1.766, 21.213], [0.458, 8.754, 21.302]]}}, {"contact_face": "(112)", "contact_strains_percent": [-3.0, -4.7], "area_angstrom2": 49.2, "formula": "C48Pb22Rh15Si55", "electron_barrier_eV": 1.91, "hole_barrier_eV": 1.22, "interface_energy_J_per_m2": 0.99, "rough_electron_barrier_at_the_opposite_face_eV": 1.64, "k_mesh": [6, 4, 1], "largest_force_eV_per_angstrom": 0.037, "relaxation_settled": true, "thickest_mixed_layer_angstrom": 1.5, "contact_atoms": 37, "contact_atoms_over_3.6_angstrom_from_the_semiconductors": 22, "structure_from_the_learned_potential": {"lattice_angstrom": [[4.614, 2.664, 0.0], [-4.614, 7.991, 0.0], [0.978, -4.065, 39.168]], "species": ["Pb", "Pb", "Rh", "Rh", "Pb", "Pb", "Pb", "Pb", "Rh", "Rh", "Si", "Rh", "Si", "Si", "Si", "Si", "Si", "Si", "C", "C", "C", "C", "C", "C", "Si", "Si", "Si", "Si", "Si", "Si", "C", "C", "C", "C", "C", "C", "Si", "Si", "Si", "Si", "Si", "Si", "C", "C", "C", "C", "C", "C", "Si", "Si", "Si", "Si", "Si", "Si", "C", "C", "C", "C", "C", "C", "Si", "Si", "Si", "Si", "Si", "Si", "C", "C", "C", "C", "C", "C", "Si", "Si", "Si", "Si", "Si", "Si", "C", "C", "C", "C", "C", "C", "Si", "Si", "Si", "Si", "Si", "Si", "C", "C", "C", "C", "C", "C", "Si", "Si", "Si", "Si", "Si", "Si", "C", "C", "C", "C", "C", "C", "Si", "Si", "Si", "Si", "Si", "Rh", "Rh", "Rh", "Rh", "Si", "Pb", "Pb", "Pb", "Pb", "Rh", "Pb", "Pb", "Rh", "Pb", "Pb", "Rh", "Pb", "Rh", "Pb", "Pb", "Pb", "Rh", "Pb", "Rh", "Pb", "Pb", "Pb"], "cartesian_positions_angstrom": [[-1.498, 4.467, -15.815], [0.049, 1.796, -15.834], [0.405, 6.468, -15.819], [2.728, 2.455, -15.816], [-1.98, 7.744, -14.778], [1.624, 4.491, -13.967], [3.9, 2.45, -13.226], [0.985, 7.485, -13.226], [-0.755, 5.419, -12.834], [1.242, 1.969, -12.83], [-0.774, 3.105, -12.603], [-2.929, 7.19, -12.195], [-0.066, 5.336, -10.511], [1.509, 2.607, -10.511], [-1.518, 2.677, -10.435], [-4.499, 7.952, -10.37], [-3.056, 5.45, -10.372], [-1.618, 7.947, -10.326], [1.524, 6.249, -9.9], [3.094, 3.524, -9.9], [0.025, 3.569, -9.786], [-0.052, 8.852, -9.747], [1.54, 0.916, -9.654], [-1.516, 6.206, -9.654], [3.083, 3.549, -7.938], [1.535, 6.228, -7.938], [0.004, 3.557, -7.905], [-0.011, 8.876, -7.847], [1.535, 0.902, -7.812], [-1.53, 6.209, -7.812], [1.548, 4.448, -7.302], [-1.541, 4.424, -7.256], [-0.017, 1.785, -7.256], [0.014, 7.102, -7.236], [3.079, 1.794, -7.237], [-3.083, 7.102, -7.226], [-1.536, 9.779, -5.346], [-0.01, 1.782, -5.36], [0.01, 7.102, -5.346], [-3.078, 7.104, -5.34], [1.541, 4.444, -5.38], [-1.539, 4.431, -5.36], [-0.002, 8.88, -4.714], [1.535, 0.894, -4.722], [1.541, 6.211, -4.721], [-1.535, 6.212, -4.722], [3.072, 3.559, -4.721], [0.004, 3.556, -4.73], [0.0, 8.879, -2.832], [1.538, 0.888, -2.832], [1.538, 6.215, -2.832], [-1.538, 6.215, -2.832], [3.076, 3.552, -2.832], [0.0, 3.552, -2.832], [-3.076, 5.327, -2.209], [-1.538, 7.991, -2.209], [-1.538, 2.664, -2.209], [0.0, 5.327, -2.209], [0.0, 0.0, -2.209], [1.538, 2.664, -2.209], [-3.076, 5.327, -0.315], [-1.538, 7.991, -0.315], [-1.538, 2.664, -0.315], [0.0, 5.327, -0.315], [0.0, 0.0, -0.315], [1.538, 2.664, -0.315], [0.0, 8.879, 0.315], [1.538, 0.888, 0.315], [1.538, 6.215, 0.315], [-1.538, 6.215, 0.315], [3.076, 3.552, 0.315], [0.0, 3.552, 0.315], [0.0, 8.879, 2.203], [1.538, 0.888, 2.203], [1.538, 6.215, 2.203], [-1.538, 6.215, 2.203], [3.076, 3.552, 2.203], [0.0, 3.552, 2.203], [-1.538, 9.767, 2.826], [0.0, 1.776, 2.826], [0.0, 7.103, 2.826], [-3.076, 7.103, 2.826], [1.538, 4.44, 2.826], [-1.538, 4.44, 2.826], [-1.535, 9.768, 4.722], [0.0, 1.774, 4.735], [-0.004, 7.103, 4.714], [-3.075, 7.105, 4.723], [1.539, 4.437, 4.729], [-1.537, 4.438, 4.719], [-0.002, 8.88, 5.336], [1.546, 0.896, 5.371], [1.536, 6.218, 5.334], [-1.542, 6.212, 5.342], [3.074, 3.543, 5.378], [0.001, 3.547, 5.369], [1.522, 6.242, 7.221], [0.027, 8.851, 7.223], [-1.564, 6.191, 7.238], [-0.007, 3.552, 7.271], [-3.046, 8.889, 7.271], [3.075, 3.541, 7.285], [-0.004, 5.334, 7.82], [-4.58, 7.975, 7.841], [3.051, 5.325, 7.837], [-1.51, 7.974, 7.849], [1.527, 7.99, 7.861], [1.523, 2.675, 7.953], [-4.207, 7.79, 9.658], [2.713, 5.328, 9.67], [0.138, 5.54, 9.692], [-1.278, 7.632, 9.7], [1.467, 2.823, 9.89], [1.148, 8.189, 10.057], [-0.488, 3.733, 11.09], [3.458, 3.416, 11.092], [-2.734, 8.852, 11.133], [-0.42, 9.165, 11.61], [1.558, 5.109, 12.542], [-2.122, 5.573, 12.643], [0.199, 1.959, 13.141], [-1.666, 8.582, 14.263], [-1.788, 5.988, 15.414], [0.928, 6.615, 15.364], [2.551, 3.872, 15.545], [0.675, 1.867, 15.754], [-4.097, 7.184, 16.269], [-0.686, 3.92, 17.021], [-3.005, 5.204, 18.089], [2.023, 1.837, 18.189], [-0.703, 1.205, 18.175], [-1.077, 7.194, 18.036], [1.522, 5.153, 18.918], [-4.194, 7.15, 19.833], [2.626, 3.117, 20.712], [-1.57, 5.115, 20.692], [0.355, 7.103, 20.699], [-0.074, 2.47, 20.744], [-2.0, 8.419, 21.653], [1.441, 5.091, 22.478]]}, "structure_relaxed_in_r2scan": {"lattice_angstrom": [[4.614, 2.664, 0.0], [-4.614, 7.991, 0.0], [1.009, -4.05, 39.152]], "species": ["Pb", "Pb", "Rh", "Rh", "Pb", "Pb", "Pb", "Pb", "Rh", "Rh", "Si", "Rh", "Si", "Si", "Si", "Si", "Si", "Si", "C", "C", "C", "C", "C", "C", "Si", "Si", "Si", "Si", "Si", "Si", "C", "C", "C", "C", "C", "C", "Si", "Si", "Si", "Si", "Si", "Si", "C", "C", "C", "C", "C", "C", "Si", "Si", "Si", "Si", "Si", "Si", "C", "C", "C", "C", "C", "C", "Si", "Si", "Si", "Si", "Si", "Si", "C", "C", "C", "C", "C", "C", "Si", "Si", "Si", "Si", "Si", "Si", "C", "C", "C", "C", "C", "C", "Si", "Si", "Si", "Si", "Si", "Si", "C", "C", "C", "C", "C", "C", "Si", "Si", "Si", "Si", "Si", "Si", "C", "C", "C", "C", "C", "C", "Si", "Si", "Si", "Si", "Si", "Rh", "Rh", "Rh", "Rh", "Si", "Pb", "Pb", "Pb", "Pb", "Rh", "Pb", "Pb", "Rh", "Pb", "Pb", "Rh", "Pb", "Rh", "Pb", "Pb", "Pb", "Rh", "Pb", "Rh", "Pb", "Pb", "Pb"], "cartesian_positions_angstrom": [[-1.529, 4.469, -15.78], [0.033, 1.766, -15.808], [0.375, 6.479, -15.874], [2.718, 2.433, -15.865], [-1.968, 7.752, -14.823], [1.584, 4.468, -13.972], [3.866, 2.419, -13.198], [0.942, 7.472, -13.202], [-0.776, 5.385, -12.808], [1.198, 1.962, -12.805], [-0.858, 3.057, -12.626], [-2.889, 7.209, -12.217], [-0.064, 5.335, -10.496], [1.514, 2.605, -10.495], [-1.513, 2.679, -10.417], [-4.504, 7.965, -10.37], [-3.044, 5.436, -10.37], [-1.601, 7.954, -10.34], [1.526, 6.248, -9.884], [3.098, 3.526, -9.884], [0.028, 3.568, -9.777], [-0.038, 8.857, -9.761], [1.547, 0.912, -9.657], [-1.512, 6.211, -9.657], [3.085, 3.546, -7.929], [1.538, 6.227, -7.929], [0.012, 3.559, -7.901], [-0.013, 8.872, -7.852], [1.537, 0.899, -7.813], [-1.53, 6.209, -7.813], [1.552, 4.448, -7.292], [-1.537, 4.425, -7.253], [-0.012, 1.784, -7.253], [0.014, 7.102, -7.237], [3.081, 1.789, -7.236], [-3.082, 7.1, -7.226], [-1.534, 9.776, -5.345], [-0.008, 1.781, -5.357], [0.009, 7.102, -5.345], [-3.079, 7.102, -5.339], [1.544, 4.443, -5.374], [-1.538, 4.43, -5.357], [-0.002, 8.878, -4.714], [1.536, 0.892, -4.723], [1.541, 6.212, -4.721], [-1.535, 6.212, -4.724], [3.074, 3.557, -4.721], [0.006, 3.555, -4.729], [0.0, 8.879, -2.832], [1.538, 0.888, -2.832], [1.538, 6.215, -2.832], [-1.538, 6.215, -2.832], [3.076, 3.552, -2.832], [0.0, 3.552, -2.832], [-3.076, 5.327, -2.209], [-1.538, 7.991, -2.209], [-1.538, 2.664, -2.209], [0.0, 5.327, -2.209], [0.0, 0.0, -2.209], [1.538, 2.664, -2.209], [-3.076, 5.327, -0.315], [-1.538, 7.991, -0.315], [-1.538, 2.664, -0.315], [0.0, 5.327, -0.315], [0.0, 0.0, -0.315], [1.538, 2.664, -0.315], [0.0, 8.879, 0.315], [1.538, 0.888, 0.315], [1.538, 6.215, 0.315], [-1.538, 6.215, 0.315], [3.076, 3.552, 0.315], [0.0, 3.552, 0.315], [0.0, 8.879, 2.203], [1.538, 0.888, 2.203], [1.538, 6.215, 2.203], [-1.538, 6.215, 2.203], [3.076, 3.552, 2.203], [0.0, 3.552, 2.203], [-1.538, 9.767, 2.826], [0.0, 1.776, 2.826], [0.0, 7.103, 2.826], [-3.076, 7.103, 2.826], [1.538, 4.44, 2.826], [-1.538, 4.44, 2.826], [-1.539, 9.769, 4.722], [-0.002, 1.775, 4.734], [-0.006, 7.102, 4.713], [-3.08, 7.104, 4.721], [1.535, 4.437, 4.729], [-1.54, 4.438, 4.718], [-0.006, 8.878, 5.334], [1.542, 0.895, 5.364], [1.533, 6.22, 5.333], [-1.546, 6.21, 5.337], [3.072, 3.546, 5.376], [-0.002, 3.549, 5.369], [1.516, 6.242, 7.218], [0.017, 8.854, 7.221], [-1.565, 6.196, 7.228], [-0.009, 3.559, 7.27], [-3.056, 8.884, 7.258], [3.072, 3.547, 7.28], [-0.005, 5.34, 7.827], [-4.588, 7.975, 7.837], [3.044, 5.333, 7.838], [-1.523, 7.972, 7.836], [1.518, 7.995, 7.86], [1.525, 2.67, 7.939], [-4.236, 7.765, 9.648], [2.778, 5.384, 9.679], [0.08, 5.581, 9.703], [-1.317, 7.614, 9.682], [1.498, 2.791, 9.853], [1.129, 8.146, 10.045], [-0.365, 3.719, 11.098], [3.446, 3.421, 11.105], [-2.776, 8.838, 11.121], [-0.468, 9.143, 11.568], [1.584, 5.148, 12.532], [-2.116, 5.536, 12.667], [0.233, 1.93, 13.161], [-1.618, 8.579, 14.313], [-1.767, 5.977, 15.451], [0.962, 6.627, 15.375], [2.616, 3.877, 15.532], [0.73, 1.871, 15.758], [-4.05, 7.2, 16.316], [-0.654, 3.918, 17.028], [-2.971, 5.188, 18.13], [2.039, 1.86, 18.182], [-0.692, 1.246, 18.205], [-1.045, 7.187, 18.03], [1.548, 5.169, 18.931], [-4.188, 7.152, 19.823], [2.648, 3.096, 20.683], [-1.567, 5.127, 20.682], [0.348, 7.126, 20.673], [-0.059, 2.47, 20.745], [-1.974, 8.436, 21.653], [1.468, 5.102, 22.444]]}}, {"contact_face": "(101)", "contact_strains_percent": [0.5, -5.1], "area_angstrom2": 57.4, "formula": "C55Pb26Rh17Si63", "electron_barrier_eV": 1.25, "hole_barrier_eV": 1.89, "interface_energy_J_per_m2": 1.16, "rough_electron_barrier_at_the_opposite_face_eV": 1.6, "k_mesh": [6, 4, 1], "largest_force_eV_per_angstrom": 0.093, "relaxation_settled": true, "thickest_mixed_layer_angstrom": 0.0, "contact_atoms": 43, "contact_atoms_over_3.6_angstrom_from_the_semiconductors": 30, "structure_from_the_learned_potential": {"lattice_angstrom": [[4.614, 2.664, 0.0], [-7.689, 7.991, 0.0], [-2.574, 2.895, 38.627]], "species": ["Pb", "Pb", "Rh", "Rh", "Pb", "Pb", "Pb", "Pb", "Pb", "Rh", "Pb", "Rh", "Rh", "Si", "Si", "Si", "Si", "Si", "Si", "Si", "C", "C", "C", "C", "C", "C", "Si", "Si", "Si", "Si", "Si", "Si", "Si", "C", "C", "C", "C", "C", "C", "C", "Si", "Si", "Si", "Si", "Si", "Si", "Si", "C", "C", "C", "C", "C", "C", "C", "Si", "Si", "Si", "Si", "Si", "Si", "Si", "C", "C", "C", "C", "C", "C", "C", "Si", "Si", "Si", "Si", "Si", "Si", "Si", "C", "C", "C", "C", "C", "C", "C", "Si", "Si", "Si", "Si", "Si", "Si", "Si", "C", "C", "C", "C", "C", "C", "C", "Si", "Si", "Si", "Si", "Si", "Si", "Si", "C", "C", "C", "C", "C", "C", "C", "Si", "Si", "Si", "Si", "Si", "Si", "Si", "C", "C", "C", "C", "C", "C", "C", "Si", "Si", "Si", "Si", "Si", "Si", "Si", "Rh", "Rh", "Rh", "Rh", "Pb", "Pb", "Pb", "Pb", "Rh", "Rh", "Pb", "Pb", "Pb", "Pb", "Rh", "Rh", "Pb", "Pb", "Pb", "Pb", "Rh", "Rh", "Pb", "Pb", "Pb", "Pb", "Rh", "Rh", "Pb", "Pb"], "cartesian_positions_angstrom": [[-1.992, 8.312, -15.964], [-0.522, 3.064, -15.891], [-3.951, 6.413, -15.588], [2.144, 3.802, -15.532], [-5.555, 9.005, -15.282], [0.766, 6.273, -15.169], [4.08, 3.014, -13.468], [-2.003, 5.683, -13.332], [-5.074, 6.833, -13.07], [-1.708, 2.761, -12.943], [0.89, 3.569, -12.869], [0.392, 6.822, -12.312], [-3.008, 8.772, -11.859], [-1.24, 7.742, -10.731], [-1.51, 2.588, -10.54], [-4.577, 7.919, -10.432], [-3.11, 5.186, -10.381], [0.054, 5.344, -10.371], [1.554, 2.578, -10.37], [-3.053, 10.28, -10.094], [0.014, 3.508, -9.816], [3.12, 3.439, -9.797], [-1.556, 6.13, -9.793], [-6.127, 8.773, -9.783], [-4.596, 6.174, -9.749], [-3.007, 3.454, -9.683], [-1.547, 6.215, -7.898], [-0.004, 3.546, -7.897], [3.066, 3.547, -7.889], [-4.618, 6.208, -7.875], [-6.139, 8.87, -7.863], [-3.091, 8.975, -7.89], [-3.057, 3.527, -7.836], [-3.079, 7.14, -7.303], [-0.003, 1.768, -7.274], [-0.001, 7.096, -7.263], [-6.131, 7.112, -7.23], [-1.531, 4.444, -7.246], [1.533, 4.418, -7.244], [3.053, 1.794, -7.224], [-0.003, 1.776, -5.361], [-6.147, 7.104, -5.341], [-4.619, 9.772, -5.34], [-0.001, 7.102, -5.361], [-3.074, 7.117, -5.375], [1.536, 4.432, -5.351], [-1.534, 4.443, -5.353], [1.532, 0.889, -4.718], [-4.605, 6.216, -4.728], [-3.076, 8.883, -4.721], [-3.076, 3.55, -4.726], [-1.542, 6.221, -4.728], [3.076, 3.555, -4.718], [-0.002, 3.548, -4.72], [1.538, 0.888, -2.832], [-4.614, 6.215, -2.832], [-3.076, 8.879, -2.832], [-3.076, 3.552, -2.832], [-1.538, 6.215, -2.832], [3.076, 3.552, -2.832], [0.0, 3.552, -2.832], [-4.614, 7.991, -2.209], [-3.076, 5.327, -2.209], [-1.538, 7.991, -2.209], [-1.538, 2.664, -2.209], [0.0, 5.327, -2.209], [0.0, 0.0, -2.209], [1.538, 2.664, -2.209], [-4.614, 7.991, -0.315], [-3.076, 5.327, -0.315], [-1.538, 7.991, -0.315], [-1.538, 2.664, -0.315], [0.0, 5.327, -0.315], [0.0, 0.0, -0.315], [1.538, 2.664, -0.315], [1.538, 0.888, 0.315], [-4.614, 6.215, 0.315], [-3.076, 8.879, 0.315], [-3.076, 3.552, 0.315], [-1.538, 6.215, 0.315], [3.076, 3.552, 0.315], [0.0, 3.552, 0.315], [1.538, 0.888, 2.203], [-4.614, 6.215, 2.203], [-3.076, 8.879, 2.203], [-3.076, 3.552, 2.203], [-1.538, 6.215, 2.203], [3.076, 3.552, 2.203], [0.0, 3.552, 2.203], [0.0, 1.776, 2.826], [-6.152, 7.103, 2.826], [-4.614, 9.767, 2.826], [0.0, 7.103, 2.826], [-3.076, 7.103, 2.826], [1.538, 4.44, 2.826], [-1.538, 4.44, 2.826], [-0.002, 1.774, 4.712], [-6.148, 7.102, 4.716], [-4.617, 9.762, 4.706], [0.002, 7.104, 4.731], [-3.07, 7.096, 4.722], [1.53, 4.449, 4.722], [-1.538, 4.439, 4.73], [1.535, 0.887, 5.348], [-4.608, 6.216, 5.367], [-3.074, 8.874, 5.331], [-3.078, 3.565, 5.387], [-1.532, 6.21, 5.382], [3.067, 3.548, 5.32], [-0.001, 3.547, 5.357], [3.055, 3.535, 7.185], [-3.079, 8.876, 7.201], [1.526, 0.886, 7.235], [0.003, 3.527, 7.248], [-4.61, 6.231, 7.26], [-1.513, 6.212, 7.285], [-3.07, 3.565, 7.296], [4.592, 2.656, 7.804], [-1.54, 2.632, 7.84], [-1.534, 8.008, 7.858], [-4.621, 8.012, 7.85], [1.537, 2.647, 7.867], [0.027, 5.294, 7.901], [-3.068, 5.37, 7.964], [4.351, 2.622, 9.666], [-1.708, 2.303, 9.687], [-1.751, 8.021, 9.734], [-4.485, 8.162, 9.729], [0.324, 5.06, 9.768], [1.688, 2.712, 9.771], [-3.056, 5.919, 9.803], [1.314, 0.823, 11.13], [-1.122, 6.172, 11.159], [-4.878, 6.303, 11.162], [-0.218, 3.223, 11.179], [-2.914, 4.016, 11.941], [-3.865, 9.42, 12.34], [-1.074, 1.654, 13.425], [-2.62, 6.879, 13.555], [1.593, 2.321, 13.842], [-4.607, 4.924, 13.961], [-5.884, 7.46, 14.132], [0.167, 4.729, 14.119], [-3.957, 9.588, 15.803], [-2.458, 4.219, 15.78], [2.295, 4.084, 16.107], [-3.859, 6.738, 16.18], [0.349, 2.129, 16.504], [-1.2, 7.45, 16.588], [-5.9, 7.772, 18.058], [0.257, 5.083, 18.053], [-1.705, 3.16, 18.428], [-3.243, 8.493, 18.468], [3.02, 2.998, 18.84], [-3.139, 5.642, 18.841], [0.385, 2.417, 20.393], [-1.148, 7.739, 20.394], [-1.059, 4.921, 20.731], [-7.188, 7.556, 20.739], [1.629, 5.617, 21.18], [-4.517, 8.28, 21.161]]}, "structure_relaxed_in_r2scan": {"lattice_angstrom": [[4.614, 2.664, 0.0], [-7.689, 7.991, 0.0], [-2.537, 2.925, 38.561]], "species": ["Pb", "Pb", "Rh", "Rh", "Pb", "Pb", "Pb", "Pb", "Pb", "Rh", "Pb", "Rh", "Rh", "Si", "Si", "Si", "Si", "Si", "Si", "Si", "C", "C", "C", "C", "C", "C", "Si", "Si", "Si", "Si", "Si", "Si", "Si", "C", "C", "C", "C", "C", "C", "C", "Si", "Si", "Si", "Si", "Si", "Si", "Si", "C", "C", "C", "C", "C", "C", "C", "Si", "Si", "Si", "Si", "Si", "Si", "Si", "C", "C", "C", "C", "C", "C", "C", "Si", "Si", "Si", "Si", "Si", "Si", "Si", "C", "C", "C", "C", "C", "C", "C", "Si", "Si", "Si", "Si", "Si", "Si", "Si", "C", "C", "C", "C", "C", "C", "C", "Si", "Si", "Si", "Si", "Si", "Si", "Si", "C", "C", "C", "C", "C", "C", "C", "Si", "Si", "Si", "Si", "Si", "Si", "Si", "C", "C", "C", "C", "C", "C", "C", "Si", "Si", "Si", "Si", "Si", "Si", "Si", "Rh", "Rh", "Rh", "Rh", "Pb", "Pb", "Pb", "Pb", "Rh", "Rh", "Pb", "Pb", "Pb", "Pb", "Rh", "Rh", "Pb", "Pb", "Pb", "Pb", "Rh", "Rh", "Pb", "Pb", "Pb", "Pb", "Rh", "Rh", "Pb", "Pb"], "cartesian_positions_angstrom": [[-2.087, 8.248, -15.856], [-0.56, 2.996, -15.892], [-4.048, 6.308, -15.679], [2.081, 3.776, -15.606], [-5.617, 8.988, -15.303], [0.726, 6.211, -15.193], [4.069, 2.953, -13.519], [-1.917, 5.541, -13.343], [-4.999, 6.761, -13.107], [-1.768, 2.678, -12.902], [0.865, 3.435, -12.868], [0.406, 6.806, -12.327], [-3.008, 8.768, -11.855], [-1.233, 7.734, -10.751], [-1.523, 2.579, -10.525], [-4.623, 7.878, -10.496], [-3.104, 5.178, -10.391], [0.064, 5.337, -10.394], [1.551, 2.558, -10.362], [-3.054, 10.262, -10.082], [0.014, 3.502, -9.824], [3.119, 3.428, -9.792], [-1.552, 6.129, -9.799], [-6.12, 8.754, -9.77], [-4.598, 6.166, -9.751], [-3.005, 3.449, -9.679], [-1.545, 6.221, -7.903], [-0.001, 3.55, -7.9], [3.067, 3.548, -7.885], [-4.615, 6.219, -7.878], [-6.124, 8.871, -7.854], [-3.078, 8.992, -7.879], [-3.054, 3.532, -7.835], [-3.074, 7.15, -7.306], [0.004, 1.771, -7.273], [0.004, 7.103, -7.262], [-6.124, 7.118, -7.21], [-1.528, 4.449, -7.244], [1.536, 4.424, -7.239], [3.058, 1.8, -7.207], [-0.0, 1.779, -5.36], [-6.143, 7.108, -5.334], [-4.618, 9.776, -5.334], [0.001, 7.105, -5.361], [-3.072, 7.123, -5.376], [1.538, 4.434, -5.35], [-1.532, 4.446, -5.354], [1.535, 0.894, -4.712], [-4.603, 6.218, -4.725], [-3.074, 8.886, -4.718], [-3.074, 3.553, -4.725], [-1.54, 6.224, -4.728], [3.079, 3.559, -4.715], [-0.0, 3.552, -4.719], [1.538, 0.888, -2.832], [-4.614, 6.215, -2.832], [-3.076, 8.879, -2.832], [-3.076, 3.552, -2.832], [-1.538, 6.215, -2.832], [3.076, 3.552, -2.832], [0.0, 3.552, -2.832], [-4.614, 7.991, -2.209], [-3.076, 5.327, -2.209], [-1.538, 7.991, -2.209], [-1.538, 2.664, -2.209], [0.0, 5.327, -2.209], [0.0, 0.0, -2.209], [1.538, 2.664, -2.209], [-4.614, 7.991, -0.315], [-3.076, 5.327, -0.315], [-1.538, 7.991, -0.315], [-1.538, 2.664, -0.315], [0.0, 5.327, -0.315], [0.0, 0.0, -0.315], [1.538, 2.664, -0.315], [1.538, 0.888, 0.315], [-4.614, 6.215, 0.315], [-3.076, 8.879, 0.315], [-3.076, 3.552, 0.315], [-1.538, 6.215, 0.315], [3.076, 3.552, 0.315], [0.0, 3.552, 0.315], [1.538, 0.888, 2.203], [-4.614, 6.215, 2.203], [-3.076, 8.879, 2.203], [-3.076, 3.552, 2.203], [-1.538, 6.215, 2.203], [3.076, 3.552, 2.203], [0.0, 3.552, 2.203], [0.0, 1.776, 2.826], [-6.152, 7.103, 2.826], [-4.614, 9.767, 2.826], [0.0, 7.103, 2.826], [-3.076, 7.103, 2.826], [1.538, 4.44, 2.826], [-1.538, 4.44, 2.826], [-0.0, 1.777, 4.712], [-6.146, 7.105, 4.716], [-4.618, 9.763, 4.706], [0.002, 7.106, 4.733], [-3.069, 7.097, 4.722], [1.53, 4.45, 4.725], [-1.538, 4.441, 4.732], [1.534, 0.889, 5.345], [-4.607, 6.218, 5.366], [-3.073, 8.877, 5.326], [-3.077, 3.568, 5.388], [-1.531, 6.212, 5.383], [3.069, 3.548, 5.32], [-0.002, 3.549, 5.357], [3.058, 3.535, 7.185], [-3.078, 8.879, 7.194], [1.527, 0.891, 7.234], [0.001, 3.528, 7.249], [-4.612, 6.234, 7.261], [-1.515, 6.214, 7.289], [-3.07, 3.563, 7.3], [4.596, 2.657, 7.809], [-1.538, 2.629, 7.844], [-1.535, 8.011, 7.859], [-4.62, 8.018, 7.836], [1.536, 2.652, 7.857], [0.025, 5.295, 7.902], [-3.07, 5.372, 7.966], [4.385, 2.583, 9.675], [-1.742, 2.318, 9.696], [-1.735, 8.024, 9.738], [-4.466, 8.166, 9.711], [0.299, 5.064, 9.776], [1.659, 2.739, 9.763], [-3.056, 5.923, 9.813], [1.335, 0.848, 11.09], [-1.12, 6.194, 11.161], [-4.881, 6.33, 11.167], [-0.249, 3.221, 11.173], [-2.911, 4.005, 11.948], [-3.868, 9.414, 12.342], [-1.061, 1.648, 13.428], [-2.619, 6.878, 13.559], [1.62, 2.314, 13.823], [-4.606, 4.921, 13.931], [-5.884, 7.458, 14.109], [0.189, 4.725, 14.118], [-3.959, 9.594, 15.796], [-2.453, 4.232, 15.741], [2.287, 4.112, 16.099], [-3.879, 6.745, 16.164], [0.364, 2.128, 16.481], [-1.201, 7.434, 16.56], [-5.898, 7.75, 18.014], [0.266, 5.087, 18.01], [-1.673, 3.143, 18.362], [-3.225, 8.449, 18.426], [2.984, 2.985, 18.813], [-3.149, 5.608, 18.798], [0.354, 2.393, 20.346], [-1.172, 7.71, 20.324], [-1.081, 4.902, 20.624], [-7.213, 7.546, 20.596], [1.614, 5.59, 21.145], [-4.531, 8.281, 21.127]]}}, {"contact_face": "(310)", "contact_strains_percent": [4.5, 0.2], "area_angstrom2": 65.5, "formula": "C64Pb23Rh16Si71", "electron_barrier_eV": 1.66, "hole_barrier_eV": 1.47, "interface_energy_J_per_m2": 1.38, "rough_electron_barrier_at_the_opposite_face_eV": 1.0, "k_mesh": [4, 4, 1], "largest_force_eV_per_angstrom": 0.075, "relaxation_settled": true, "thickest_mixed_layer_angstrom": 0.0, "contact_atoms": 39, "contact_atoms_over_3.6_angstrom_from_the_semiconductors": 24, "structure_from_the_learned_potential": {"lattice_angstrom": [[-3.076, 5.327, 0.0], [-7.689, -7.991, 0.0], [1.238, 1.4, 35.351]], "species": ["Pb", "Pb", "Rh", "Rh", "Pb", "Pb", "Pb", "Pb", "Pb", "Rh", "Rh", "Rh", "Rh", "Si", "Si", "Si", "Si", "Si", "Si", "Si", "Si", "C", "C", "C", "C", "C", "C", "C", "C", "Si", "Si", "Si", "Si", "Si", "Si", "Si", "Si", "C", "C", "C", "C", "C", "C", "C", "C", "Si", "Si", "Si", "Si", "Si", "Si", "Si", "Si", "C", "C", "C", "C", "C", "C", "C", "C", "Si", "Si", "Si", "Si", "Si", "Si", "Si", "Si", "C", "C", "C", "C", "C", "C", "C", "C", "Si", "Si", "Si", "Si", "Si", "Si", "Si", "Si", "C", "C", "C", "C", "C", "C", "C", "C", "Si", "Si", "Si", "Si", "Si", "Si", "Si", "Si", "C", "C", "C", "C", "C", "C", "C", "C", "Si", "Si", "Si", "Si", "Si", "Si", "Si", "Si", "C", "C", "C", "C", "C", "C", "C", "C", "Si", "Si", "Si", "Si", "Si", "Si", "Si", "Si", "C", "C", "C", "C", "C", "C", "C", "C", "Si", "Si", "Si", "Si", "Si", "Si", "Si", "Rh", "Rh", "Rh", "Rh", "Pb", "Pb", "Pb", "Pb", "Pb", "Pb", "Rh", "Rh", "Pb", "Pb", "Pb", "Pb", "Rh", "Rh", "Pb", "Pb", "Pb", "Pb", "Rh", "Rh", "Pb", "Pb"], "cartesian_positions_angstrom": [[-7.88, -6.413, -15.104], [-5.009, -4.766, -14.923], [-1.741, -1.212, -14.983], [-3.243, 1.543, -14.919], [-7.595, -2.706, -14.317], [-4.585, -0.992, -14.279], [-2.539, 3.617, -13.275], [-5.425, 2.07, -13.077], [-2.046, 0.339, -12.764], [-7.003, -7.128, -12.444], [-4.717, -4.502, -12.127], [-6.2, -1.816, -12.074], [-7.804, -4.375, -12.038], [-6.165, -0.019, -10.45], [-4.637, -2.677, -10.443], [-4.608, 2.665, -10.452], [-6.174, -5.374, -10.43], [-7.715, -2.664, -10.37], [-7.667, -7.932, -10.368], [-9.202, -5.301, -10.324], [-3.054, 0.01, -10.326], [-4.618, 0.886, -9.827], [-3.083, -1.785, -9.825], [-3.086, 3.573, -9.809], [-4.618, -4.449, -9.783], [-6.157, -1.782, -9.759], [-9.209, -1.775, -9.709], [-7.668, -4.444, -9.706], [-1.535, 0.911, -9.715], [-4.618, -4.445, -7.889], [-3.079, -1.78, -7.898], [-4.62, 0.888, -7.898], [-3.079, 3.562, -7.882], [-6.151, -1.775, -7.874], [-9.222, -1.771, -7.831], [-7.681, -4.438, -7.835], [-1.535, 0.9, -7.834], [-6.155, 1.775, -7.282], [-4.611, -0.886, -7.276], [-1.545, -0.89, -7.265], [-3.09, 1.784, -7.265], [-6.141, -3.546, -7.255], [-7.68, -0.883, -7.248], [-9.228, -3.553, -7.246], [-7.685, -6.211, -7.228], [-7.687, -6.212, -5.337], [-6.146, -3.549, -5.352], [-4.612, -0.884, -5.362], [-9.23, -3.553, -5.345], [-7.683, -0.883, -5.348], [-6.152, 1.775, -5.365], [-1.542, -0.89, -5.355], [-3.081, 1.78, -5.356], [-9.223, -1.775, -4.722], [-4.611, -4.436, -4.725], [-3.079, -1.778, -4.731], [-7.686, -4.435, -4.721], [-6.146, -1.774, -4.727], [-4.616, 0.89, -4.731], [-3.08, 3.552, -4.725], [-1.541, 0.889, -4.727], [-9.227, -1.776, -2.832], [-4.614, -4.44, -2.832], [-3.076, -1.776, -2.832], [-7.69, -4.44, -2.832], [-6.152, -1.776, -2.832], [-4.614, 0.888, -2.832], [-3.076, 3.552, -2.832], [-1.538, 0.888, -2.832], [-7.69, -2.664, -2.209], [-6.152, 0.0, -2.209], [-4.614, 2.664, -2.209], [-6.152, -5.327, -2.209], [-4.614, -2.664, -2.209], [-3.076, 0.0, -2.209], [-1.538, 2.664, -2.209], [0.0, 0.0, -2.209], [-7.69, -2.664, -0.315], [-6.152, 0.0, -0.315], [-4.614, 2.664, -0.315], [-6.152, -5.327, -0.315], [-4.614, -2.664, -0.315], [-3.076, 0.0, -0.315], [-1.538, 2.664, -0.315], [0.0, 0.0, -0.315], [-9.227, -1.776, 0.315], [-4.614, -4.44, 0.315], [-3.076, -1.776, 0.315], [-7.69, -4.44, 0.315], [-6.152, -1.776, 0.315], [-4.614, 0.888, 0.315], [-3.076, 3.552, 0.315], [-1.538, 0.888, 0.315], [-9.227, -1.776, 2.203], [-4.614, -4.44, 2.203], [-3.076, -1.776, 2.203], [-7.69, -4.44, 2.203], [-6.152, -1.776, 2.203], [-4.614, 0.888, 2.203], [-3.076, 3.552, 2.203], [-1.538, 0.888, 2.203], [-7.69, -6.215, 2.826], [-6.152, -3.552, 2.826], [-4.614, -0.888, 2.826], [-9.227, -3.552, 2.826], [-7.69, -0.888, 2.826], [-6.152, 1.776, 2.826], [-1.538, -0.888, 2.826], [-3.076, 1.776, 2.826], [-7.687, -6.207, 4.734], [-6.166, -3.552, 4.736], [-4.62, -0.89, 4.723], [-9.221, -3.553, 4.724], [-7.685, -0.893, 4.718], [-6.154, 1.779, 4.71], [-1.538, -0.887, 4.72], [-3.065, 1.768, 4.714], [-9.218, -1.772, 5.348], [-4.613, -4.441, 5.329], [-3.084, -1.778, 5.351], [-7.698, -4.434, 5.406], [-6.153, -1.777, 5.386], [-4.616, 0.892, 5.34], [-3.075, 3.544, 5.318], [-1.527, 0.884, 5.358], [-4.616, -4.441, 7.202], [-3.051, 3.515, 7.192], [-4.617, 0.896, 7.219], [-9.224, -1.764, 7.232], [-3.091, -1.782, 7.24], [-6.153, -1.782, 7.295], [-1.517, 0.894, 7.267], [-7.727, -4.44, 7.356], [-4.624, 2.677, 7.822], [-10.736, -2.7, 7.81], [-3.08, -0.003, 7.817], [-6.146, 0.017, 7.861], [-6.145, -5.315, 7.864], [-1.571, 2.636, 7.91], [-4.608, -2.692, 7.884], [-7.701, -2.632, 7.946], [-10.376, -3.111, 9.608], [-4.421, 2.725, 9.686], [-3.006, 0.179, 9.66], [-5.691, -5.209, 9.7], [-6.237, 0.063, 9.745], [-4.642, -2.917, 9.777], [-8.102, -2.322, 9.816], [-2.148, 2.509, 10.086], [-4.629, -0.936, 11.02], [-1.38, -0.673, 11.036], [-5.918, 1.903, 11.191], [-7.462, -5.83, 11.76], [-3.274, 1.1, 12.368], [-9.923, -3.743, 12.725], [-6.899, -2.09, 12.348], [-4.78, -4.325, 13.548], [-2.137, -2.109, 13.88], [-7.598, -4.158, 14.181], [-6.048, -6.761, 14.102], [-9.047, -6.58, 14.812], [-4.638, -0.246, 14.885], [-10.102, -3.605, 16.021], [-7.013, -1.888, 15.987], [-2.292, -0.766, 16.434], [-3.824, 1.93, 16.445], [-6.572, -5.168, 16.685], [-3.694, -3.368, 16.683], [-4.566, -0.301, 18.232], [-9.189, -6.536, 18.089], [-4.377, -5.552, 18.566], [-5.922, -2.829, 18.544], [-1.316, -2.012, 18.821], [-8.838, -2.764, 18.741]]}, "structure_relaxed_in_r2scan": {"lattice_angstrom": [[-3.076, 5.327, 0.0], [-7.689, -7.991, 0.0], [1.275, 1.463, 35.269]], "species": ["Pb", "Pb", "Rh", "Rh", "Pb", "Pb", "Pb", "Pb", "Pb", "Rh", "Rh", "Rh", "Rh", "Si", "Si", "Si", "Si", "Si", "Si", "Si", "Si", "C", "C", "C", "C", "C", "C", "C", "C", "Si", "Si", "Si", "Si", "Si", "Si", "Si", "Si", "C", "C", "C", "C", "C", "C", "C", "C", "Si", "Si", "Si", "Si", "Si", "Si", "Si", "Si", "C", "C", "C", "C", "C", "C", "C", "C", "Si", "Si", "Si", "Si", "Si", "Si", "Si", "Si", "C", "C", "C", "C", "C", "C", "C", "C", "Si", "Si", "Si", "Si", "Si", "Si", "Si", "Si", "C", "C", "C", "C", "C", "C", "C", "C", "Si", "Si", "Si", "Si", "Si", "Si", "Si", "Si", "C", "C", "C", "C", "C", "C", "C", "C", "Si", "Si", "Si", "Si", "Si", "Si", "Si", "Si", "C", "C", "C", "C", "C", "C", "C", "C", "Si", "Si", "Si", "Si", "Si", "Si", "Si", "Si", "C", "C", "C", "C", "C", "C", "C", "C", "Si", "Si", "Si", "Si", "Si", "Si", "Si", "Rh", "Rh", "Rh", "Rh", "Pb", "Pb", "Pb", "Pb", "Pb", "Pb", "Rh", "Rh", "Pb", "Pb", "Pb", "Pb", "Rh", "Rh", "Pb", "Pb", "Pb", "Pb", "Rh", "Rh", "Pb", "Pb"], "cartesian_positions_angstrom": [[-7.883, -6.368, -15.01], [-4.966, -4.781, -14.916], [-1.771, -1.206, -14.983], [-3.33, 1.522, -14.929], [-7.591, -2.76, -14.334], [-4.629, -1.018, -14.259], [-2.598, 3.59, -13.291], [-5.411, 2.097, -13.058], [-2.091, 0.344, -12.794], [-6.902, -7.184, -12.45], [-4.664, -4.479, -12.074], [-6.216, -1.825, -12.029], [-7.863, -4.431, -12.039], [-6.158, -0.015, -10.451], [-4.63, -2.674, -10.445], [-4.598, 2.672, -10.456], [-6.176, -5.383, -10.444], [-7.728, -2.672, -10.374], [-7.659, -7.933, -10.386], [-9.21, -5.315, -10.33], [-3.05, 0.007, -10.338], [-4.614, 0.887, -9.821], [-3.079, -1.787, -9.818], [-3.077, 3.577, -9.793], [-4.619, -4.448, -9.782], [-6.157, -1.782, -9.764], [-9.212, -1.776, -9.696], [-7.673, -4.45, -9.714], [-1.529, 0.899, -9.711], [-4.617, -4.444, -7.899], [-3.08, -1.783, -7.901], [-4.618, 0.887, -7.902], [-3.08, 3.56, -7.882], [-6.153, -1.776, -7.886], [-9.223, -1.772, -7.831], [-7.685, -4.439, -7.844], [-1.533, 0.896, -7.84], [-6.156, 1.771, -7.276], [-4.615, -0.889, -7.273], [-1.547, -0.892, -7.256], [-3.087, 1.781, -7.259], [-6.146, -3.549, -7.258], [-7.68, -0.882, -7.249], [-9.23, -3.555, -7.238], [-7.687, -6.211, -7.222], [-7.689, -6.213, -5.337], [-6.148, -3.55, -5.355], [-4.613, -0.888, -5.364], [-9.23, -3.554, -5.345], [-7.685, -0.884, -5.352], [-6.153, 1.775, -5.366], [-1.542, -0.891, -5.355], [-3.083, 1.779, -5.357], [-9.224, -1.775, -4.721], [-4.612, -4.437, -4.726], [-3.078, -1.777, -4.73], [-7.687, -4.436, -4.72], [-6.149, -1.775, -4.727], [-4.616, 0.887, -4.73], [-3.078, 3.552, -4.722], [-1.542, 0.888, -4.725], [-9.227, -1.776, -2.832], [-4.614, -4.44, -2.832], [-3.076, -1.776, -2.832], [-7.69, -4.44, -2.832], [-6.152, -1.776, -2.832], [-4.614, 0.888, -2.832], [-3.076, 3.552, -2.832], [-1.538, 0.888, -2.832], [-7.69, -2.664, -2.209], [-6.152, 0.0, -2.209], [-4.614, 2.664, -2.209], [-6.152, -5.327, -2.209], [-4.614, -2.664, -2.209], [-3.076, 0.0, -2.209], [-1.538, 2.664, -2.209], [0.0, 0.0, -2.209], [-7.69, -2.664, -0.315], [-6.152, 0.0, -0.315], [-4.614, 2.664, -0.315], [-6.152, -5.327, -0.315], [-4.614, -2.664, -0.315], [-3.076, 0.0, -0.315], [-1.538, 2.664, -0.315], [0.0, 0.0, -0.315], [-9.227, -1.776, 0.315], [-4.614, -4.44, 0.315], [-3.076, -1.776, 0.315], [-7.69, -4.44, 0.315], [-6.152, -1.776, 0.315], [-4.614, 0.888, 0.315], [-3.076, 3.552, 0.315], [-1.538, 0.888, 0.315], [-9.227, -1.776, 2.203], [-4.614, -4.44, 2.203], [-3.076, -1.776, 2.203], [-7.69, -4.44, 2.203], [-6.152, -1.776, 2.203], [-4.614, 0.888, 2.203], [-3.076, 3.552, 2.203], [-1.538, 0.888, 2.203], [-7.69, -6.215, 2.826], [-6.152, -3.552, 2.826], [-4.614, -0.888, 2.826], [-9.227, -3.552, 2.826], [-7.69, -0.888, 2.826], [-6.152, 1.776, 2.826], [-1.538, -0.888, 2.826], [-3.076, 1.776, 2.826], [-7.689, -6.211, 4.735], [-6.16, -3.556, 4.736], [-4.618, -0.895, 4.726], [-9.221, -3.557, 4.726], [-7.684, -0.894, 4.722], [-6.149, 1.776, 4.714], [-1.537, -0.892, 4.719], [-3.066, 1.766, 4.714], [-9.218, -1.775, 5.346], [-4.609, -4.442, 5.332], [-3.081, -1.781, 5.35], [-7.692, -4.438, 5.402], [-6.152, -1.783, 5.385], [-4.611, 0.886, 5.34], [-3.074, 3.541, 5.316], [-1.529, 0.879, 5.354], [-4.604, -4.447, 7.203], [-3.047, 3.515, 7.189], [-4.609, 0.892, 7.221], [-9.222, -1.774, 7.23], [-3.085, -1.79, 7.242], [-6.146, -1.784, 7.299], [-1.515, 0.884, 7.261], [-7.712, -4.449, 7.348], [-4.614, 2.673, 7.82], [-10.736, -2.703, 7.81], [-3.074, -0.011, 7.825], [-6.135, 0.014, 7.856], [-6.128, -5.326, 7.87], [-1.564, 2.63, 7.886], [-4.602, -2.699, 7.89], [-7.697, -2.64, 7.949], [-10.418, -3.107, 9.615], [-4.387, 2.753, 9.676], [-2.995, 0.169, 9.667], [-5.68, -5.23, 9.72], [-6.238, 0.08, 9.745], [-4.584, -2.88, 9.789], [-8.124, -2.417, 9.821], [-2.107, 2.498, 10.017], [-4.621, -0.914, 11.03], [-1.408, -0.675, 11.062], [-5.847, 1.915, 11.173], [-7.491, -5.696, 11.785], [-3.239, 1.135, 12.39], [-9.965, -3.606, 12.781], [-6.961, -2.015, 12.362], [-4.868, -4.178, 13.657], [-2.156, -2.124, 13.838], [-7.682, -4.115, 14.279], [-6.056, -6.644, 14.113], [-9.001, -6.611, 14.745], [-4.619, -0.256, 14.836], [-10.064, -3.658, 16.026], [-7.04, -1.842, 15.986], [-2.252, -0.748, 16.37], [-3.848, 1.912, 16.426], [-6.586, -5.132, 16.71], [-3.713, -3.335, 16.657], [-4.567, -0.258, 18.191], [-9.22, -6.511, 18.037], [-4.423, -5.502, 18.543], [-5.901, -2.759, 18.526], [-1.331, -1.959, 18.765], [-8.848, -2.723, 18.694]]}}], "notes_on_the_results": {"notes": ["in 1 of its 4 cells the two crystals have mixed, so the interface isn't abrupt: the barrier there is that of the mixed layer found, and not of the contact's own crystal and face, and the interface energy includes the heat of that reaction, as far as this thin cell and short search let it go", "the search could add or remove atoms at the chemical potentials given, as if from a reservoir, and the interface energy includes what that gained; had the two crystals been their only source, with pure elements left over, the same cells would give 1.55 J/m², or less if those elements reacted in turn"]}, "run_times": ["structure search with the learned potential PET-MAD, 4 runs (140 to 174 atoms): 494 to 1,060 s each on 16 vCPUs (AMD EPYC).", "r²SCAN relaxation in our DFT code, 4 runs (140 to 174 atoms): 138 to 311 s each on 16 vCPUs (AMD EPYC, Intel Xeon).", "r²SCAN single point in our DFT code (142 atoms): 824 s on 16 vCPUs (Intel Xeon).", "r²SCAN single point in our DFT code, 3 runs (140 to 174 atoms): 167 to 312 s each on 16 vCPUs (AMD EPYC)."]}